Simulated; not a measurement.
{"formula": "RbCuHfSe3", "space_group": "P2_1/m", "property": "relaxed structure and formation energy", "method": {"name": "r²SCAN+rVV10", "program": "dft"}, "notes": ["A learned potential took the relaxation's first steps, and DFT finished it. No distortion of lower symmetry was looked for, except any that an order of spins or orbitals brings, so the crystal may be unstable against one.", "The values with spin–orbit coupling rest on a further run, with no atom moved. All the others leave it out.", "The hull is built from a list of measured and predicted phases of these elements, in the same method. Most of those were relaxed by a learned potential and then loosely by DFT, which in a few left the potential's cell as it was.", "In our tests the cohesive energies of 22 transition metals missed by 0.4 eV per atom on average, and a compound carries its elements' errors in proportion.", "A label such as Se1 counts that element's sites, in the structure's order.", "The formation energy is relative to bcc Rb, fcc Cu, hcp Hf and trigonal Se.", "Our list of phases has no other structure of this formula, so none was compared.", "r²SCAN+rVV10 puts Cu's and Ag's filled d levels too high, so such a compound's gap is typically 0.6 to 1.1 eV too narrow, and can close."], "caution": "Some of these results are doubtful; see the notes after them.", "structure": {"cell": {"a": 8.905, "b": 3.88, "c": 9.626, "beta": 112.83}, "sites": [["Rb", "2e", 0.2285, 0.25, 0.2593], ["Cu", "2e", 0.0815, 0.25, 0.5991], ["Hf", "2e", 0.6892, 0.25, 0.1637], ["Se", "2e", 0.1169, 0.25, 0.8622], ["Se", "2e", 0.5302, 0.25, 0.8545], ["Se", "2e", 0.7791, 0.25, 0.4539]], "relaxed_in": "r²SCAN+rVV10", "before_relaxation": {"source": "a calculated one from the Alexandria database", "space_group": "P2_1/m", "cell": {"a": 9.084, "b": 3.921, "c": 9.857, "beta": 113.77}, "sites": [["Rb", "2e", 0.2279, 0.25, 0.258], ["Cu", "2e", 0.0851, 0.25, 0.5998], ["Hf", "2e", 0.6878, 0.25, 0.1661], ["Se", "2e", 0.1217, 0.25, 0.8597], ["Se", "2e", 0.5305, 0.25, 0.858], ["Se", "2e", 0.7795, 0.25, 0.4535]]}}, "values": {"formation_energy_eV_per_atom": -1.295, "energy_above_hull_meV_per_atom": 0, "cohesive_energy_eV_per_atom": 4.59, "band_gap_eV": 0.53, "gap_is_direct": false, "least_direct_gap_eV": 0.57, "density_g_per_cm3": 6.11, "volume_Å3_per_atom": 25.55, "magnetic_order": "none", "formation_energy_with_spin_orbit_eV_per_atom": -1.293, "band_gap_with_spin_orbit_eV": 0.52, "least_direct_gap_with_spin_orbit_eV": 0.56, "dimensions_of_bonding": 3, "is_polar": false, "nearest_neighbours_Å": {"Cu–Se": 2.43, "Hf–Se": 2.59, "Rb–Se": 3.38}, "neighbours": {"Rb": "7 Se at 3.38 to 3.56 Å", "Cu": "4 Se (1 at 2.43, 2 at 2.46 and 1 at 2.51 Å), 2 Cu at 2.71 Å and 2 Hf at 3.09 Å [CuSe₄ tetrahedron, angles 104 to 114°]", "Hf": "6 Se at 2.59 to 2.76 Å and 2 Cu at 3.09 Å [HfSe₆ octahedron, angles 83 to 99°]", "Se1": "1 Cu at 2.43 Å, 2 Hf at 2.67 Å and 3 Rb (2 at 3.44 and 1 at 3.56 Å)", "Se2": "3 Hf (2 at 2.71 and 1 at 2.76 Å) and 2 Rb at 3.38 Å", "Se3": "3 Cu (2 at 2.46 and 1 at 2.51 Å), 1 Hf at 2.59 Å and 2 Rb at 3.40 Å"}, "shortest_distances_of_other_pairs_Å": {"Rb–Rb": 3.88, "Hf–Hf": 3.88, "Rb–Cu": 3.97}, "lowest_mixture_of_other_formulas": [{"formula": "Rb2Cu2HfSe4", "space_group": "C2/m", "share_of_atoms": 0.75, "formation_energy_eV_per_atom": -1.141, "structure_is_from": "Alexandria"}, {"formula": "HfSe2", "space_group": "P-3m1", "share_of_atoms": 0.25, "formation_energy_eV_per_atom": -1.545, "structure_is_from": "the Materials Project"}], "energy_above_that_mixture_meV_per_atom": -54}, "measured": ["Measured on RbHfCuSe3 (Cmcm): band gap 1.2 eV (powder, diffuse reflectance)."], "notes_on_the_results": {"notes": ["With a gap as narrow as this crystal's, r²SCAN+rVV10 can put the wrong valley lowest, as it does in Ge.", "Through its 4 Se, Cu shares edges with 2 Cu and 2 Hf, and corners with 2 Cu (Cu–Se–Cu 104°) and 1 Hf. Through its 6 Se, Hf shares edges with 2 Cu and 4 Hf, and a corner with 1 Cu. That count leaves out Rb.", "The relaxed crystal is itself among the listed phases, one from Alexandria.", "No moments survive from a start with parallel spins.", "The band gap is indirect, from Γ to the zone-boundary point k = (0, 0, 0.5). The least direct gap lies at Γ. Here k is in the reciprocal axes of the conventional cell."], "on_the_method": {"known_error": "On compounds with a large volume per atom in our tests, it missed measured formation enthalpies by 0.06 eV per atom and volumes by 1.7% on average. Its competing phases and elements may have used any of our builds. Put on one zero, their energies agreed within 0.13 meV per atom in nine of ten, but about one magnetic run in fifty ended in another state."}}, "run_times": {"relaxation_and_ground_state": ["The learned potential PET-MAD, first guess at the structure, which DFT may not use (12 atoms): 10 s on 4 vCPUs (Intel Xeon).", "r²SCAN+rVV10 single point, 2 runs (12 atoms): 15 s (40 k-points) and 27 s (32 k-points, spin-polarised) on 4 vCPUs (Intel Xeon).", "r²SCAN+rVV10 single point, 2 runs (12 atoms): 14 s (120 k-points) and 22 s (192 k-points) on 16 vCPUs (Intel Xeon).", "r²SCAN+rVV10 relaxation (12 atoms, 60 k-points, 5 steps): 9 s on 16 vCPUs (AMD EPYC).", "r²SCAN+rVV10 single point with band energies, 2 runs (12 atoms, 72 k-points): 18 s (bands at 38 k-points) and 28 s (bands at 149 k-points) on 16 vCPUs (Intel Xeon).", "r²SCAN+rVV10+SOC single point with band energies (12 atoms, 40 k-points, bands at 13 k-points): 22 s on 16 vCPUs (Intel Xeon).", "Together these used 34 vCPU-minutes."]}}